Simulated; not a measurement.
{"film": "amorphous In₂O₃", "defect": "one added H", "method": "Plane-wave PAW DFT in VASP 6.6.1, with the potentials In_d, Ga_d_GW, Zn, O and H, at 450 eV, in a periodic amorphous cell of about 72 metal atoms, made self-consistent at the one k-point (¼, ¼, ¼). Each run begins with a rough one in PBEsol, which in a charged cell gives a BRMIX warning, as it starts from neutral atoms. Every run is a single point at a structure that r²SCAN relaxed in our DFT code, in a cell that a learned potential had quenched. A defect's structure is a minimum from a search about one site. It needn't be the lowest there, nor its charge the stable one. The cell has one defect for about 100 O, and a uniform background cancels any charge. Its O are matched to the perfect film's by the least movement, which also names any vacant site, and a distance from the defect is from the nearest of that site and its H. r²SCAN and LAK are meta-GGAs, and HSE06 is a screened hybrid. A shift is a core electron's binding energy, as XPS sees it, less its element's mean in the perfect cell. An initial-state shift has no hole, and is that of the depth of r²SCAN's 1s level, for the metals too. A shift with the hole comes from the cost in total energy of taking an electron from one atom's O 1s, In 3d, Ga 2p or Zn 2p shell and out of the cell, while the valence electrons relax, without spin, and the atoms and the other core electrons are held. That cost less the 1s level's depth is set against its mean over eight O, or two atoms of that metal, drawn at random from the perfect cell, and the difference is added to the initial-state shift. A defect's cell is aligned with the perfect one on the levels of the half of the atoms that lie furthest from the defect. The atoms described are any hydroxyl's O, the nearest metal to any H on metal and, where electrons are trapped, the nearby metal or pair of metals whose spheres gain most s electrons in r²SCAN. Beside an H, those must also match the metals that hold the electrons in our DFT code. If that leaves no O or no metal, the most changed one is added, which is that within 4 Å whose 1s level the defect moves most, up or down. In, Ga and Zn count as bonded to O within 2.65, 2.35 and 2.5 Å, and to H within 2.45, 2.2 and 2.25, and H to O within 1.3.", "film's_making": "The film is modelled by 7 cubic, periodic and stoichiometric cells of 180 atoms, with no surface and no hydrogen of their own. A learned potential cooled each from a melt, at 30 K/ps from 1,900 to 700 K, at no pressure. Most compositions were cooled more slowly, but those like this one then tend to crystallise. 5 more of this film's cells were dropped for beginning to crystallise. r²SCAN relaxed the cells to zero pressure, though a cube keeps a shear stress of about 1 GPa, and aged them: it put a vacancy (neutral, and +2) or a proton at each O, or a hydride beside each metal atom, relaxed, undid that and relaxed again, and kept any form that was over 0.04 eV lower with no O–O or metal–metal bond. A wider search can still find lower ones. A sputtered or ALD film isn't made so, and its structure may differ.", "known_errors": "An initial-state shift can have the wrong sign beside a defect: in our first 450 or so defects, r²SCAN's hole added 0.4 to 1.0 eV at a hydroxyl, and took 0.3 to 1.0 eV from a metal with trapped electrons, 0.2 ± 0.1 from a hydride's metal and 0.1 ± 0.2 from an O beside a vacancy. Beside a charged defect that was alone, with no free carriers, the shifts would be roughly 0.2 eV higher for each positive charge and lower for each negative one, which can be 100% of them, and that isn't added. The few drawn atoms leave the zero of the shifts with a hole unsure by about 0.04 eV, or 8% of a shift of 0.5 eV. In five defects' cells, a cutoff of 600 eV or four k-points moved r²SCAN's shifts by at most 0.01 eV, or 2% of their mean size. Between gases, such shifts were within about 5% of those of PySCF with all electrons, though each metal had only two or three gases. No larger cell was tried, and no second code has repeated a film.", "lab_check": "Against hydroxyls' measured O 1s shifts in eight crystalline hydroxides and oxyhydroxides, r²SCAN's were 14% (0.16 eV) off on average, mostly too small, which passes our bar of 25%. LAK's and HSE06's were 12% off. In amorphous InGaZnO₄, ZnGa₂O₄ and ZnAl₂O₄, seven separations of O 1s from a metal's line, less the same in that metal's own oxide, were 92% (0.23 eV) off in r²SCAN, which misses that bar, though the sources themselves scatter by 0.1 to 0.3 eV. The shifts of metal–metal bonds in GaSe and InSe had the right sign and were 33% too small, but are too few for a test. No shift at a vacancy or a hydride was checked.", "series": "XPS shifts: added H atoms in amorphous In₂O₃", "cell": {"name": "cell 7, site 129", "atoms_with_no_defect": "In72 O108", "side_Å": 13.59, "film's_density_g/cm³": 6.77}, "charge": "−1", "hydrogen_is": "H on metal", "atoms_within_4_Å_of_the_defect_or_described_below,_by_their_numbers_in_this_cell,_xyz_in_Å": "H 180: 0.00 0.00 0.00; In 24: 0.46 1.54 -0.68; In 1: -1.89 -1.08 -0.44; O 162: -0.58 -0.87 -2.14; O 145: -1.53 -0.92 1.70; O 129: 2.04 -1.48 0.39; In 11: 0.50 -1.86 1.77; O 148: -0.57 2.41 0.92; In 55: 1.12 -2.04 -1.50; O 176: -0.44 -2.73 -0.08; O 151: 0.84 0.08 2.74; In 27: -1.08 1.06 2.52; O 75: 2.47 1.77 -0.23; O 164: -3.28 0.49 -0.08; O 168: 0.20 2.14 -2.63; O 116: 2.64 -0.80 -2.11; In 31: 3.64 -0.07 -0.40; In 34: -0.65 0.56 -3.75", "about_this_form": ["This form came from a search for H on metal, which usually isn't the lowest at this charge: in r²SCAN a hydroxyl beside a metal–metal bond is often lower."], "atoms": [{"line": "O 1s of atom 162", "is": "the most changed O within 4 Å", "neighbours_(and_how_many_O_each_metal_has)": "In at 2.15 Å (5 O), In at 2.16 Å (6 O), In at 2.16 Å (6 O), In at 2.33 Å (6 O)", "from_the_defect_Å": 2.38, "in_the_perfect_film": "In at 2.12 Å (4 O), In at 2.18 Å (6 O), In at 2.25 Å (6 O), In at 2.28 Å (5 O)", "moved_from_there_Å": 0.86, "initial-state_shift_in_r²SCAN_eV": -0.29, "of_which_the_change_from_the_perfect_film_eV": -0.92, "shift_with_the_hole_eV": {"r²SCAN": -0.31, "LAK": -0.34, "HSE06": -0.31}}, {"line": "In 3d of atom 24", "is": "the nearest metal to an H on metal", "neighbours": "O at 2.05, 2.07 and 2.10 Å; H at 1.75 Å; nearest metal In at 3.40 Å", "from_the_defect_Å": 1.75, "in_the_perfect_film": "O at 2.04, 2.04, 2.05 and 2.12 Å; nearest metal In at 3.21 Å", "moved_from_there_Å": 0.16, "initial-state_shift_in_r²SCAN_eV": 0.28, "of_which_the_change_from_the_perfect_film_eV": -0.06, "shift_with_the_hole_eV": {"r²SCAN": 0.1, "LAK": 0.07, "HSE06": 0.09}}], "other_atoms_within_4_Å": {"columns": "the atom (and its neighbours), its distance from the defect in Å, its initial-state shift in r²SCAN, and the change in that from the perfect film, in eV", "rows": ["In 1 (6 O and 1 H, was 6 O) 2.23 0.17 0.10", "O 145 (In4) 2.47 -0.19 -0.22", "O 129 (In4) 2.55 -0.31 -0.20", "In 11 (6 O) 2.62 0.09 -0.10", "O 148 (In3) 2.64 -0.06 -0.28", "In 55 (6 O) 2.76 -0.35 -0.04", "O 176 (In4) 2.77 0.20 -0.16", "O 151 (In4) 2.86 -0.15 0.07", "In 27 (6 O) 2.94 -0.12 0.09", "O 75 (In3) 3.04 0.07 -0.15", "O 164 (In3) 3.32 -0.07 -0.11", "O 168 (In3) 3.39 0.11 0.14", "O 116 (In3) 3.47 -0.53 -0.01", "In 31 (6 O) 3.67 -0.71 0.00", "In 34 (5 O) 3.84 -0.07 -0.31"]}, "initial-state_shifts_in_r²SCAN_of_the_cell's_108_O": {"mean_change_from_the_perfect_film_of_the_10_within_4_Å_eV": -0.18, "greatest_eV": {"here": 0.56, "at_the_same_sites_in_the_perfect_film": 0.82}, "number_over_+0.8_eV": {"here": 0, "at_the_same_sites_in_the_perfect_film": 1}}, "rough_addition_to_the_shifts_beside_the_defect_if_it_were_alone,_with_no_background_or_free_carriers,_as_a_point_charge_in_the_film's_calculated_static_permittivity_eV": -0.15, "mean_seconds_for_one_hole_on_16_vCPUs,_with_the_last_two_starting_from_r²SCAN's_orbitals": {"the start in PBEsol": 326, "r²SCAN": 440, "LAK": 734, "HSE06": 2198}, "run_times": ["r²SCAN ground state, with core levels and field gradients, in VASP, 2 runs (180 to 181 atoms): 474 to 506 s each on 16 vCPUs (AMD EPYC, Intel Xeon).", "single points with a core hole in r²SCAN, then LAK, then HSE06, in VASP, 2 runs (181 atoms): 3,444 to 3,958 s each on 16 vCPUs (AMD EPYC, Intel Xeon).", "LAK ground state, with core levels and field gradients, in VASP (181 atoms): 924 s on 16 vCPUs (Intel Xeon).", "HSE06 ground state, with core levels and field gradients, in VASP (181 atoms): 3,244 s on 16 vCPUs (AMD EPYC)."]}